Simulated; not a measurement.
{"formula": "C6H16In2N2Se5", "space_group": "C2/c", "property": "refractive index and optical absorption", "method": {"name": "r²SCAN+rVV10 by independent particles, moved to HSE06's gap, without excitons, local fields, phonons or spin–orbit coupling", "program": "dft", "known_error": "In our tests on 54 crystals with direct gaps over 1.2 eV, it missed the refractive index measured below the gap by 3% on average, while Abbe numbers were about a quarter too high, and absorption near the edge was often only half the measured."}, "notes": ["Local fields would lower the index and the absorption most for light polarised perpendicular to its chains.", "The onsets share the error of HSE06's gap. In our tests on 150 semiconductors to which it gave 1 to 4 eV, HSE06 missed the measured gap by 0.3 eV on average, and was up to about 1 eV too narrow in ionic ones.", "Coordinates of k are in the reciprocal axes of the conventional cell.", "The remaining notes are on the crystal's structure and ground state.", "The gap in r²SCAN+rVV10 is typically 20 to 30% too narrow, by our tests."], "values": {"refractive_index_at_long_wavelengths": 2.04, "electronic_permittivity": 4.15, "refractive_index_at_589_nm": 2.12, "refractive_index_at_589_nm_by_polarisation": {"along b": 2.07, "at 6° from a": 2.07, "nearly perpendicular to the ab plane": 2.23}, "birefringence_at_long_wavelengths": 0.145, "birefringence_at_589_nm": 0.164, "abbe_number": 15, "onset_of_direct_absorption_at_1_per_μm_eV": 2.92, "onset_above_band_gap_eV": 0.12, "onset_of_direct_absorption_at_10_per_μm_eV": 4.11, "direct_absorption_at_589_nm_per_μm": 0, "efficiency_of_an_ideal_solar_cell_0.5_μm_thick_by_direct_absorption_percent": 4.7}, "structure": {"cell": {"a": 11.865, "b": 11.203, "c": 12.652, "beta": 109.02}, "sites": [["N", "8f", 0.2403, 0.1014, 0.315], ["H", "8f", 0.0863, 0.2002, 0.4039], ["H", "8f", 0.0941, 0.4052, 0.479], ["H", "8f", 0.1146, 0.3043, 0.311], ["H", "8f", 0.1701, 0.2424, 0.6173], ["H", "8f", 0.1822, 0.4386, 0.6872], ["H", "8f", 0.1852, 0.0376, 0.331], ["H", "8f", 0.1987, 0.1382, 0.2366], ["H", "8f", 0.2381, 0.4268, 0.4702], ["In", "8f", 0.1187, 0.2502, 0.895], ["C", "8f", 0.1523, 0.2636, 0.3935], ["C", "8f", 0.1769, 0.3593, 0.4836], ["C", "8f", 0.2333, 0.3031, 0.5981], ["Se", "4e", 0, 0.5929, 0.25], ["Se", "8f", 0.0011, 0.0505, 0.6557], ["Se", "8f", 0.166, 0.3, 0.1045]], "relaxed_in": "r²SCAN+rVV10", "starting_structure": "a measured one from the Crystallography Open Database"}, "ground_state": {"method": "r²SCAN+rVV10", "program": "dft", "energy_above_hull_meV_per_atom": 19, "magnetic_order": "none"}, "notes_on_the_results": {"notes": ["Every transition is moved up by 0.75 eV, which makes the least direct gap 2.87 eV, as in HSE06. The band gap in HSE06 is 2.80 eV, and without phonons nothing is absorbed between the two.", "The transition across r²SCAN+rVV10's least direct gap, at a point near k = (0.53, 0.27, 0.02), is weak: its Kane energy 2|p|²/m is 0.02 eV, as a mean over polarisations. The first transition at that point whose mean Kane energy is 1 eV or more lies 1.49 eV higher.", "Some polarisation reaches 1 per μm at 2.89 eV, and at 3.52 eV all of them do, a spread of 0.63 eV. The first polarisation lies along b and the last at 5° from a, 90° apart.", "Up to 10 eV, the mean ε₂, smoothed by 0.1 eV, has peaks of 3.7 at 4.6 eV, 6.9 at 5.9 eV and 6.0 at 7.4 eV.", "Sunlight (AM1.5G) offers 3.1 mA/cm² above the band gap of 2.80 eV, of which a film 500 nm thick on a mirror, with no reflection at its front, absorbs 2.0 by direct transitions. With only the radiative loss of a perfect absorber with that gap, a film's efficiency would be 4.7%."]}, "run_times": {"this_property": ["HSE06 single point with band energies (62 atoms, 12 k-points, bands at 6 k-points): 57 s on 32 vCPUs (AMD EPYC).", "r²SCAN+rVV10 single point with independent-particle optics (62 atoms, 30 k-points, 330 bands, k·p interpolation between the k-points): 66 s on 16 vCPUs (AMD EPYC).", "r²SCAN+rVV10 single point with independent-particle optics (62 atoms, 30 k-points, 1 k-point for the optics, 85 empty bands): 39 s on 16 vCPUs (AMD EPYC).", "Together these used 58 vCPU-minutes."]}}